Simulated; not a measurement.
{"material": "TaNi₂ on O-terminated diamond(001)", "family": "contacts to diamond", "design": {"semiconductor": "diamond", "face": "(001)", "contact": "TaNi2", "termination": "O"}, "name": "TaNi₂ on O-terminated diamond(001)", "semiconductor": "diamond", "semiconductor_face": "(001)", "contact": "TaNi2", "contact_structure": "relaxed from COD 1522278", "contact_space_group": "I4/mmm", "spin": "none, so any magnetic order is left out", "terminating_element": "O", "segregated_element": null, "method": "Periodic cells of alternating semiconductor and contact, each with two interfaces and its own orientation of the contact, which takes the strain. The learned potential PET-MAD chose each cell's endings and arrangement. Our DFT code then relaxed all but the semiconductor's middle in r²SCAN (PAW, 480 eV). A barrier joins r²SCAN's Fermi level to the bulk's HSE06 band edges through the electrostatic potential in that middle, with spin–orbit coupling in the valence edge. It and the interface energy are means of the cell's two interfaces. The interface energy is against the bulk semiconductor and the strained contact, whose strain energy is the learned potential's, at the chemical potentials given, which are in the middle of any range that is left free, and against the pure element for any added atoms. That with no reservoir has each cell at the potentials that favour it least, of those that the two crystals allow. A relaxation has settled once its forces are under 0.12 eV/Å and the next step promises under 0.03 eV, or once they are under 0.35 eV/Å and two steps have gained under 0.03 eV.", "check_against_measurements": {"summary": "This method failed its comparison with measurements on such contacts. Against published hole barriers of 38 contacts on bare or terminated diamond, it was 0.62 eV off (root mean square), and 0.31 eV too high on average. The difference between two contacts or terminations was 0.66 eV off, which ties with the 0.67 eV of predicting none. Compounds and interface energies are unchecked. That comparison came before terminated faces were made to keep their order, and a rerun of most of those cases was no better. The calculated gap is 5.30 eV, against a measured 5.47 (as quoted by Baumann and Nemanich, Journal of Applied Physics 83, 2072, 1998). So these values are this method's, and aren't known to be a real contact's.", "properties": {}}, "notes": ["with one cell, the barrier is that of the arrangement found, and another search could give a different one", "the interface energy includes the added atoms' binding, against their own gas or crystal, so it can be negative", "every interface is clean and at 0 K; the search lets the outer 3 to 4 Å of each crystal mix, which for a reactive metal can take up most or all of the contact, as that may be only 11 Å thick", "the search is short and can miss the lowest arrangement, and the barriers have no image lowering or band bending", "the k-mesh is shifted to leave out the zone's centre, so states at a band's very edge aren't sampled; a negative barrier means that the Fermi level lies in the band, and its size is rough", "VASP supplied the band edges' small steps from the k-mesh to the true extrema, and the spin–orbit shift", "each face has one terminating atom for each of its outer atoms, and the search favoured arrangements that keep that layer on it under the contact"], "electron_barrier_eV": 3.65, "hole_barrier_eV": 1.64, "hse06_band_gap_eV": 5.3, "interface_energy_J_per_m2": -3.68, "interface_energy_with_no_reservoir_J_per_m2": -3.3, "values_are": "means over the cells", "cells_without_a_result": 0, "barrier_standard_error_eV": 0.52, "barrier_standard_error_is": "from the 0.52 eV by which such a contact's cells usually scatter", "chemical_potentials_against_the_elements_eV": {"C": 0.0, "Ta": -0.48, "Ni": -0.24}, "cells": [{"contact_face": "(001)", "contact_strains_percent": [1.3, 1.3], "area_angstrom2": 50.7, "formula": "C136Ni30O16Ta20", "electron_barrier_eV": 3.65, "hole_barrier_eV": 1.64, "interface_energy_J_per_m2": -3.68, "k_mesh": [4, 4, 1], "largest_force_eV_per_angstrom": 0.237, "relaxation_settled": true, "thickest_mixed_layer_angstrom": 0.0, "contact_atoms": 50, "contact_atoms_over_3.6_angstrom_from_the_semiconductors": 40, "structure_from_the_learned_potential": {"lattice_angstrom": [[5.035, 5.035, 0.0], [-5.035, 5.035, 0.0], [-3.526, -0.471, 31.362]], "species": ["Ni", "Ni", "Ni", "Ni", "Ni", "Ni", "Ni", "Ni", "Ni", "Ni", "Ta", "Ta", "Ta", "Ta", "Ta", "O", "O", "O", "O", "O", "O", "O", "O", "C", "C", "C", "C", "C", "C", "C", "C", "C", "C", "C", "C", "C", "C", "C", "C", "C", "C", "C", "C", "C", "C", "C", "C", "C", "C", "C", "C", "C", "C", "C", "C", "C", "C", "C", "C", "C", "C", "C", "C", "C", "C", "C", "C", "C", "C", "C", "C", "C", "C", "C", "C", "C", "C", "C", "C", "C", "C", "C", "C", "C", "C", "C", "C", "C", "C", "C", "C", "C", "C", "C", "C", "C", "C", "C", "C", "C", "C", "C", "C", "C", "C", "C", "C", "C", "C", "C", "C", "C", "C", "C", "C", "C", "C", "C", "C", "C", "C", "C", "C", "C", "C", "C", "C", "C", "C", "C", "C", "C", "C", "C", "C", "C", "C", "C", "C", "C", "C", "C", "C", "C", "C", "C", "C", "C", "C", "C", "C", "C", "C", "C", "C", "C", "C", "C", "C", "O", "O", "O", "O", "O", "O", "O", "O", "Ta", "Ta", "Ta", "Ta", "Ta", "Ni", "Ni", "Ni", "Ni", "Ni", "Ni", "Ni", "Ni", "Ni", "Ni", "Ta", "Ta", "Ta", "Ta", "Ta", "Ni", "Ni", "Ni", "Ni", "Ni", "Ni", "Ni", "Ni", "Ni", "Ni", "Ta", "Ta", "Ta", "Ta", "Ta"], "cartesian_positions_angstrom": [[0.365, 8.326, -12.474], [-0.771, 5.399, -12.461], [-1.746, 2.141, -12.458], [2.165, 4.265, -12.462], [-3.762, 6.292, -12.326], [-2.567, 4.134, -11.164], [0.055, 3.405, -11.165], [1.254, 6.297, -11.151], [4.162, 5.076, -11.144], [-1.63, 7.511, -11.146], [-0.884, 5.476, -9.835], [2.062, 4.23, -9.823], [-1.634, 2.064, -9.83], [0.46, 8.355, -9.824], [-3.773, 6.296, -9.712], [2.289, 2.665, -8.448], [-4.782, 4.888, -8.453], [0.323, 4.828, -8.424], [2.204, 7.769, -8.426], [-2.39, 5.232, -8.359], [-0.12, 2.316, -8.355], [2.755, 5.204, -8.252], [-0.233, 7.39, -8.25], [2.031, 2.562, -7.091], [-4.528, 4.993, -7.086], [0.518, 5.005, -7.069], [2.005, 7.593, -7.071], [-2.889, 5.073, -7.055], [0.376, 2.481, -7.049], [2.149, 5.078, -7.006], [0.373, 7.516, -7.004], [-2.596, 3.793, -6.249], [0.08, 3.766, -6.25], [2.442, 3.789, -6.232], [-2.6, 6.317, -6.25], [0.081, 8.805, -6.236], [0.088, 1.235, -6.251], [2.436, 6.323, -6.229], [0.085, 6.271, -6.23], [-1.261, 3.777, -5.432], [3.779, 3.782, -5.42], [-1.26, 6.294, -5.421], [3.782, 6.291, -5.421], [1.26, 3.777, -5.265], [-3.773, 3.789, -5.264], [-3.773, 6.294, -5.268], [1.26, 6.296, -5.255], [-1.268, 5.033, -4.497], [-1.25, 2.522, -4.496], [3.771, 5.034, -4.491], [-1.252, 7.558, -4.496], [1.257, 2.521, -4.408], [-3.775, 5.04, -4.407], [1.26, 5.036, -4.405], [1.258, 7.558, -4.407], [0.0, 0.0, -3.561], [0.0, 2.518, -3.561], [-2.518, 2.518, -3.561], [-2.518, 5.036, -3.561], [2.518, 2.518, -3.561], [2.518, 5.036, -3.561], [0.0, 5.036, -3.561], [0.0, 7.553, -3.561], [0.0, 1.259, -2.67], [0.0, 3.777, -2.67], [-2.518, 3.777, -2.67], [-2.518, 6.294, -2.67], [2.518, 3.777, -2.67], [2.518, 6.294, -2.67], [0.0, 6.294, -2.67], [0.0, 8.812, -2.67], [-3.777, 3.777, -1.78], [1.259, 1.259, -1.78], [-1.259, 1.259, -1.78], [-1.259, 3.777, -1.78], [-1.259, 6.294, -1.78], [3.777, 3.777, -1.78], [1.259, 3.777, -1.78], [1.259, 6.294, -1.78], [-3.777, 5.036, -0.89], [1.259, 2.518, -0.89], [-1.259, 2.518, -0.89], [-1.259, 5.036, -0.89], [-1.259, 7.553, -0.89], [3.777, 5.036, -0.89], [1.259, 5.036, -0.89], [1.259, 7.553, -0.89], [-2.518, 2.518, 0.0], [-2.518, 5.036, 0.0], [0.0, 0.0, 0.0], [0.0, 2.518, 0.0], [0.0, 5.036, 0.0], [0.0, 7.553, 0.0], [2.518, 2.518, 0.0], [2.518, 5.036, 0.0], [-2.518, 3.777, 0.89], [-2.518, 6.294, 0.89], [0.0, 1.259, 0.89], [0.0, 3.777, 0.89], [0.0, 6.294, 0.89], [0.0, 8.812, 0.89], [2.518, 3.777, 0.89], [2.518, 6.294, 0.89], [-1.259, 1.259, 1.78], [-1.259, 3.777, 1.78], [-3.777, 3.777, 1.78], [1.259, 1.259, 1.78], [1.259, 3.777, 1.78], [1.259, 6.294, 1.78], [-1.259, 6.294, 1.78], [3.777, 3.777, 1.78], [-1.259, 2.518, 2.67], [-1.259, 5.036, 2.67], [-3.777, 5.036, 2.67], [1.259, 2.518, 2.67], [1.259, 5.036, 2.67], [1.259, 7.553, 2.67], [-1.259, 7.553, 2.67], [3.777, 5.036, 2.67], [0.0, 0.0, 3.561], [0.0, 2.518, 3.561], [-2.518, 2.518, 3.561], [-2.518, 5.036, 3.561], [2.518, 2.518, 3.561], [2.518, 5.036, 3.561], [0.0, 5.036, 3.561], [0.0, 7.553, 3.561], [-2.522, 6.294, 4.404], [2.509, 6.292, 4.409], [-0.004, 6.295, 4.415], [0.002, 1.258, 4.404], [-2.514, 3.784, 4.493], [-0.0, 3.778, 4.493], [2.516, 3.78, 4.493], [0.002, 8.802, 4.499], [3.774, 6.29, 5.259], [-3.78, 6.297, 5.259], [-1.268, 6.292, 5.264], [1.258, 6.297, 5.274], [3.774, 3.778, 5.422], [1.258, 3.784, 5.424], [-1.263, 3.772, 5.419], [-3.768, 3.778, 5.428], [1.287, 2.437, 6.238], [-1.242, 2.434, 6.23], [-1.267, 5.118, 6.242], [3.769, 5.107, 6.243], [-1.244, 7.475, 6.239], [1.238, 5.122, 6.253], [-3.797, 5.122, 6.238], [1.294, 7.474, 6.246], [0.04, 2.134, 7.017], [-2.557, 5.41, 7.025], [2.491, 5.408, 7.036], [0.04, 7.202, 7.035], [2.576, 7.053, 7.084], [-0.038, 0.489, 7.084], [-0.042, 5.547, 7.089], [-2.47, 7.061, 7.089], [0.176, 2.704, 8.269], [0.149, 7.852, 8.282], [-2.691, 4.85, 8.29], [2.38, 4.765, 8.285], [2.744, 7.317, 8.419], [-0.214, 5.291, 8.427], [-0.194, 0.251, 8.452], [-2.305, 7.304, 8.464], [3.784, 3.789, 9.563], [1.63, 8.038, 9.846], [-0.482, 1.764, 9.858], [-2.022, 5.818, 9.87], [0.915, 4.628, 9.87], [-4.183, 5.029, 11.151], [1.654, 2.575, 11.152], [-0.05, 6.732, 11.162], [-1.237, 3.787, 11.163], [2.582, 5.941, 11.17], [3.764, 3.811, 12.273], [1.77, 7.951, 12.462], [-2.158, 5.828, 12.46], [0.761, 4.714, 12.47], [-0.351, 1.78, 12.49], [2.746, 5.814, 13.744], [1.77, 2.773, 13.722], [-4.284, 4.838, 13.723], [-0.224, 6.838, 13.726], [-1.254, 3.808, 13.774], [3.782, 3.811, 14.978], [-2.26, 5.829, 15.019], [1.758, 7.837, 15.037], [0.766, 4.809, 15.038], [-0.257, 1.787, 15.045], [2.772, 5.818, 16.374], [1.781, 2.809, 16.321], [-4.284, 4.819, 16.325], [-0.25, 6.826, 16.327], [-1.268, 3.807, 16.345], [1.737, 7.826, 17.633], [0.764, 4.786, 17.634], [-0.252, 1.823, 17.634], [3.808, 3.812, 17.616], [-2.267, 5.821, 17.6]]}, "structure_relaxed_in_r2scan": {"lattice_angstrom": [[5.035, 5.035, 0.0], [-5.035, 5.035, 0.0], [-3.526, -0.481, 31.32]], "species": ["Ni", "Ni", "Ni", "Ni", "Ni", "Ni", "Ni", "Ni", "Ni", "Ni", "Ta", "Ta", "Ta", "Ta", "Ta", "O", "O", "O", "O", "O", "O", "O", "O", "C", "C", "C", "C", "C", "C", "C", "C", "C", "C", "C", "C", "C", "C", "C", "C", "C", "C", "C", "C", "C", "C", "C", "C", "C", "C", "C", "C", "C", "C", "C", "C", "C", "C", "C", "C", "C", "C", "C", "C", "C", "C", "C", "C", "C", "C", "C", "C", "C", "C", "C", "C", "C", "C", "C", "C", "C", "C", "C", "C", "C", "C", "C", "C", "C", "C", "C", "C", "C", "C", "C", "C", "C", "C", "C", "C", "C", "C", "C", "C", "C", "C", "C", "C", "C", "C", "C", "C", "C", "C", "C", "C", "C", "C", "C", "C", "C", "C", "C", "C", "C", "C", "C", "C", "C", "C", "C", "C", "C", "C", "C", "C", "C", "C", "C", "C", "C", "C", "C", "C", "C", "C", "C", "C", "C", "C", "C", "C", "C", "C", "C", "C", "C", "C", "C", "C", "O", "O", "O", "O", "O", "O", "O", "O", "Ta", "Ta", "Ta", "Ta", "Ta", "Ni", "Ni", "Ni", "Ni", "Ni", "Ni", "Ni", "Ni", "Ni", "Ni", "Ta", "Ta", "Ta", "Ta", "Ta", "Ni", "Ni", "Ni", "Ni", "Ni", "Ni", "Ni", "Ni", "Ni", "Ni", "Ta", "Ta", "Ta", "Ta", "Ta"], "cartesian_positions_angstrom": [[0.323, 8.324, -12.465], [-0.767, 5.35, -12.454], [-1.753, 2.181, -12.453], [2.199, 4.26, -12.456], [-3.771, 6.272, -12.307], [-2.601, 4.154, -11.14], [0.086, 3.376, -11.137], [1.258, 6.289, -11.126], [4.18, 5.11, -11.122], [-1.664, 7.459, -11.125], [-0.878, 5.438, -9.838], [2.08, 4.248, -9.847], [-1.642, 2.095, -9.837], [0.438, 8.328, -9.848], [-3.775, 6.285, -9.727], [2.252, 2.663, -8.459], [-4.768, 4.879, -8.459], [0.303, 4.807, -8.413], [2.219, 7.769, -8.412], [-2.37, 5.242, -8.347], [-0.144, 2.299, -8.349], [2.755, 5.192, -8.251], [-0.233, 7.385, -8.25], [2.004, 2.552, -7.097], [-4.516, 4.988, -7.098], [0.516, 4.997, -7.068], [2.01, 7.578, -7.068], [-2.878, 5.07, -7.048], [0.367, 2.468, -7.052], [2.145, 5.07, -7.014], [0.38, 7.503, -7.015], [-2.586, 3.782, -6.246], [0.072, 3.756, -6.25], [2.44, 3.779, -6.246], [-2.595, 6.315, -6.245], [0.084, 8.795, -6.249], [0.078, 1.226, -6.247], [2.442, 6.31, -6.227], [0.081, 6.263, -6.228], [-1.255, 3.776, -5.424], [3.781, 3.77, -5.433], [-1.258, 6.292, -5.426], [3.779, 6.289, -5.421], [1.256, 3.767, -5.264], [-3.772, 3.78, -5.262], [-3.777, 6.291, -5.265], [1.261, 6.29, -5.252], [-1.266, 5.036, -4.498], [-1.252, 2.514, -4.499], [3.77, 5.027, -4.501], [-1.253, 7.549, -4.5], [1.257, 2.514, -4.41], [-3.775, 5.034, -4.41], [1.26, 5.03, -4.406], [1.258, 7.55, -4.406], [0.0, 0.0, -3.561], [0.0, 2.518, -3.561], [-2.518, 2.518, -3.561], [-2.518, 5.036, -3.561], [2.518, 2.518, -3.561], [2.518, 5.036, -3.561], [0.0, 5.036, -3.561], [0.0, 7.553, -3.561], [0.0, 1.259, -2.67], [0.0, 3.777, -2.67], [-2.518, 3.777, -2.67], [-2.518, 6.294, -2.67], [2.518, 3.777, -2.67], [2.518, 6.294, -2.67], [0.0, 6.294, -2.67], [0.0, 8.812, -2.67], [-3.777, 3.777, -1.78], [1.259, 1.259, -1.78], [-1.259, 1.259, -1.78], [-1.259, 3.777, -1.78], [-1.259, 6.294, -1.78], [3.777, 3.777, -1.78], [1.259, 3.777, -1.78], [1.259, 6.294, -1.78], [-3.777, 5.036, -0.89], [1.259, 2.518, -0.89], [-1.259, 2.518, -0.89], [-1.259, 5.036, -0.89], [-1.259, 7.553, -0.89], [3.777, 5.036, -0.89], [1.259, 5.036, -0.89], [1.259, 7.553, -0.89], [-2.518, 2.518, 0.0], [-2.518, 5.036, 0.0], [0.0, 0.0, 0.0], [0.0, 2.518, 0.0], [0.0, 5.036, 0.0], [0.0, 7.553, 0.0], [2.518, 2.518, 0.0], [2.518, 5.036, 0.0], [-2.518, 3.777, 0.89], [-2.518, 6.294, 0.89], [0.0, 1.259, 0.89], [0.0, 3.777, 0.89], [0.0, 6.294, 0.89], [0.0, 8.812, 0.89], [2.518, 3.777, 0.89], [2.518, 6.294, 0.89], [-1.259, 1.259, 1.78], [-1.259, 3.777, 1.78], [-3.777, 3.777, 1.78], [1.259, 1.259, 1.78], [1.259, 3.777, 1.78], [1.259, 6.294, 1.78], [-1.259, 6.294, 1.78], [3.777, 3.777, 1.78], [-1.259, 2.518, 2.67], [-1.259, 5.036, 2.67], [-3.777, 5.036, 2.67], [1.259, 2.518, 2.67], [1.259, 5.036, 2.67], [1.259, 7.553, 2.67], [-1.259, 7.553, 2.67], [3.777, 5.036, 2.67], [0.0, 0.0, 3.561], [0.0, 2.518, 3.561], [-2.518, 2.518, 3.561], [-2.518, 5.036, 3.561], [2.518, 2.518, 3.561], [2.518, 5.036, 3.561], [0.0, 5.036, 3.561], [0.0, 7.553, 3.561], [-2.515, 6.294, 4.408], [2.515, 6.293, 4.408], [0.003, 6.296, 4.408], [-0.0, 1.26, 4.408], [-2.519, 3.782, 4.501], [-0.001, 3.769, 4.5], [2.516, 3.784, 4.498], [-0.0, 8.809, 4.499], [3.774, 6.292, 5.255], [-3.775, 6.294, 5.261], [-1.254, 6.295, 5.259], [1.259, 6.287, 5.268], [3.774, 3.778, 5.421], [1.257, 3.77, 5.426], [-1.26, 3.774, 5.425], [-3.777, 3.775, 5.428], [1.283, 2.437, 6.246], [-1.25, 2.432, 6.235], [-1.271, 5.116, 6.237], [3.762, 5.111, 6.237], [-1.239, 7.48, 6.238], [1.232, 5.104, 6.245], [-3.803, 5.113, 6.244], [1.287, 7.473, 6.241], [0.031, 2.136, 7.029], [-2.554, 5.412, 7.032], [2.484, 5.391, 7.035], [0.037, 7.189, 7.036], [2.559, 7.04, 7.084], [-0.05, 0.498, 7.089], [-0.041, 5.539, 7.087], [-2.464, 7.052, 7.086], [0.156, 2.709, 8.279], [0.14, 7.841, 8.276], [-2.676, 4.84, 8.286], [2.378, 4.748, 8.279], [2.713, 7.3, 8.415], [-0.196, 5.282, 8.419], [-0.211, 0.259, 8.458], [-2.304, 7.292, 8.454], [3.78, 3.78, 9.59], [1.603, 8.005, 9.854], [-0.478, 1.758, 9.884], [-2.028, 5.801, 9.885], [0.934, 4.616, 9.864], [-4.17, 5.012, 11.137], [1.659, 2.561, 11.138], [-0.058, 6.703, 11.146], [-1.249, 3.779, 11.137], [2.584, 5.928, 11.153], [3.773, 3.794, 12.235], [1.768, 7.909, 12.461], [-2.171, 5.799, 12.475], [0.758, 4.716, 12.464], [-0.335, 1.768, 12.485], [2.752, 5.799, 13.723], [1.771, 2.764, 13.702], [-4.284, 4.815, 13.705], [-0.232, 6.822, 13.712], [-1.253, 3.789, 13.755], [3.777, 3.796, 14.971], [-2.268, 5.805, 15.018], [1.765, 7.808, 15.028], [0.762, 4.807, 15.029], [-0.249, 1.77, 15.036], [2.774, 5.802, 16.339], [1.77, 2.791, 16.289], [-4.28, 4.787, 16.294], [-0.255, 6.818, 16.295], [-1.259, 3.794, 16.314], [1.751, 7.812, 17.608], [0.757, 4.785, 17.609], [-0.248, 1.793, 17.61], [3.796, 3.793, 17.593], [-2.27, 5.807, 17.586]]}}], "notes_on_the_results": {"notes": ["the search could add or remove atoms at the chemical potentials given, as if from a reservoir, and the interface energy includes what that gained; had the two crystals been their only source, with pure elements left over, the same cells would give −3.30 J/m², or less if those elements reacted in turn"]}, "run_times": ["structure search with the learned potential PET-MAD (202 atoms): 1,816 s on 16 vCPUs (AMD EPYC).", "r²SCAN relaxation in our DFT code (202 atoms): 296 s on 16 vCPUs (AMD EPYC).", "r²SCAN single point in our DFT code (202 atoms): 992 s on 16 vCPUs (Intel Xeon)."]}